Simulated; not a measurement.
{"title": "On amorphous HfF₄, one Hf atom takes 4 H in exchange for the surface's halide", "sort": "ligand exchange", "process": "A model of a step in thermal atomic layer etching. Materials and reagents are varied systematically, so this pair needn't be a known or workable etch.", "surface": "amorphous HfF₄. The reacting atom is one of the top Hf atoms, chosen for its low coordination. It starts with 6 F as neighbours, of which 2 F are terminal.", "notation": "Each energy is that of its equation's right side less the left, so it's negative where energy is released. What isn't in square brackets is a gas.", "series": [{"series": "On fluorides and fluorinated surfaces, a metal atom takes 4 H in exchange for the surface's halide", "what_changes": "the surface", "here": "amorphous HfF₄"}, {"series": "On surfaces of HfF₄, a metal atom takes 4 H in exchange for the surface's halide", "what_changes": "the face or the site", "here": "amorphous HfF₄"}, {"series": "On amorphous HfF₄, one Hf atom takes 4 of an anionic ligand in exchange for the surface's halide", "what_changes": "the ligand", "here": "H"}, {"series": "On amorphous HfF₄, one Hf atom takes one H after another", "what_changes": "their number", "here": 4}, {"series": "On fluorides and fluorinated surfaces, a metal atom takes as many H as its valence", "what_changes": "the surface", "here": "amorphous HfF₄"}], "method": {"slab": "The slab is the lowest of 16 melts that were quenched within about 25 ps by the learned potential PET-MAD with D3(BJ). Both its sides were relaxed in r²SCAN+rVV10 before its lowest atoms were held. For this record DFT relaxed all but the 41 held atoms of the slab's 105 (Hf₂₁F₈₄), in a periodic cell of 11.80 by 11.80 Å at 90° (1.39 nm²) that is 30 Å high.", "dft": "Plane-wave PAW DFT in our DFT code, with a cutoff of 570 eV (around which the plane waves fade out), the Γ point alone, Gaussian smearing of 0.02 eV and a dipole correction. Each gas is one molecule in a box, at the same cutoff. Structures were converged on r²SCAN+rVV10's own forces, to 0.03 eV/Å unless a doubt says otherwise, by our optimiser, in which a learned potential only chooses the next point. Each energy is then a single point with a search for lower electronic states, magnetic ones included. The values in HSE06-D3(BJ), rev-vdW-DF2, RPBE and ωB97M-V are such single points on r²SCAN+rVV10's structures, and not those methods' own minima or saddles. RPBE has no dispersion term, so can put a state that dispersion binds, as it does a large adsorbed molecule, far too high.", "search": "Each changed surface was searched with the potential PET-MAD-S 1.6, learned from r²SCAN without spin, with D3(BJ) added, in 480 to 768 relaxations from random starts, short hot dynamics, ligands placed anew and hops of anions. Only forms in which every ligand is whole and bonded to the reacting atom, and no other metal atom has moved by over 1.6 Å, were counted. Those counts include a deeper search, from new starts and with more moves of anions, for the surface with 3 H on its Hf atom and 3 F fewer, the surface with 4 H on its Hf atom and 4 F fewer and the surface without its Hf atom and 4 F. More starts were then made from these states' forms and their relatives' (with other ligands, or more or fewer, on this slab or a like one), and most were first relaxed and ranked with a second learned potential. Such a start led DFT to the given form of [the surface with 4 H on its Hf atom and 4 F fewer]. This record's counts and times leave out that ranking, and the starts that weren't kept. Molecules' shapes and spins were searched with the learned potential OrbMol-v2. DFT relaxed the lowest one or few of each, and its own lowest is given. A lower form may exist."}, "known_errors": ["This sort missed our check against the temperatures at which chlorosilanes and TiCl₄ begin to etch fluoride powders, which tests only an order. Over 17 cases, the energy of an atom's whole removal from one flat face in r²SCAN+rVV10 put 28 of 38 like pairs (74%) in the measured order, where the mark was 75% and chance gives 50%. Those cases rest on seven slabs, and no other ligand or sort of surface was tested.", "A search with twice the effort and another seed led DFT to a form of one of the changed surfaces over 0.1 eV lower in 11 of 46 repeated cases (by up to 1.33 eV). Those repeats were made without any deeper search. On halides, slabs with 1.5 to 2.1 times the atoms changed 12 cases' energies by 0.076 eV on average (2.1% of their mean size), and by at most 0.22. VASP, on the same structures and where it found the same total moments, changed 26 cases' energies by 0.035 eV on average (1.3% of their mean size), and by at most 0.18. A finer k-mesh changed 24 cases' energies by 0.007 eV on average (0.2% of their mean size), and by at most 0.08.", "With two or more ligands on the atom, one search alone can miss a far lower form. ", "Molecules and crystals passed our check of the changes between like cases, against measured or tabulated enthalpies, which include the vibrations that these energies lack. r²SCAN+rVV10's mean errors, with their shares of the enthalpies' mean size, were 0.17 eV (5%) for 19 sublimations of halides, 0.10 eV (9%) for 13 gaseous dimers and adducts, 0.31 eV (33%) for 9 gas reactions that each exchange two to four F for Cl (half of it from InF₃ alone) and 0.33 eV (35%) for 4 reactions that form gaseous acetylacetonates. In the first two groups its values mostly lie above the enthalpies. On r²SCAN+rVV10's structures the four shares were 4, 8, 50 and 52% in HSE06-D3(BJ); 11, 10, 39 and 46% in rev-vdW-DF2; 43, 42, 41 and 53% in RPBE; 4, 5, 35 and 24% in ωB97M-V.", "Energies are electronic ones, extrapolated to no smearing, with no zero-point, thermal or entropy terms and no spin–orbit coupling. They hold for this slab and coverage, and the slab's size wasn't varied for this case.", "These are differences between minima. No barrier was calculated, nor any decomposition of the ligands, and each gas is the one written molecule, though some would condense or form larger ones."], "doubts": ["An amorphous surface has many unlike sites, and this is one site of one small model.", "Some of these results are doubtful; see the notes after them."], "values": [{"quantity": "energy to take up the last ligand from its acid", "definition": "[the surface with 3 H on its Hf atom and 3 F fewer] + H₂ → [the surface with 4 H on its Hf atom and 4 F fewer] + HF", "eV": {"r²SCAN+rVV10": 1.9, "HSE06-D3(BJ)": 1.59, "rev-vdW-DF2": 1.72, "RPBE": 1.43, "ωB97M-V": 1.83}, "agreement": "The 4 methods with dispersion agree on the sign, and span 0.31 eV, or 16% of r²SCAN+rVV10's value. RPBE, without dispersion, has the same sign as r²SCAN+rVV10."}, {"quantity": "energy for the atom to leave with its ligands", "definition": "[the surface with 4 H on its Hf atom and 4 F fewer] → [the surface without its Hf atom and 4 F] + HfH₄", "eV": {"r²SCAN+rVV10": 4.36, "HSE06-D3(BJ)": 4.57, "rev-vdW-DF2": 4.14, "RPBE": 3.38, "ωB97M-V": 4.2}, "agreement": "The 4 methods with dispersion agree on the sign, and span 0.43 eV, or 10% of r²SCAN+rVV10's value. RPBE, without dispersion, has the same sign as r²SCAN+rVV10."}, {"quantity": "energy for the atom to leave as its plain halide", "definition": "[the starting surface] → [the surface without its Hf atom and 4 F] + HfF₄", "eV": {"r²SCAN+rVV10": 3.0, "HSE06-D3(BJ)": 2.72, "rev-vdW-DF2": 2.23, "ωB97M-V": 3.05}}, {"quantity": "energy of the whole removal from this site", "definition": "[the starting surface] + 4 H₂ → [the surface without its Hf atom and 4 F] + HfH₄ + 4 HF", "eV": {"r²SCAN+rVV10": 12.62, "HSE06-D3(BJ)": 11.53, "rev-vdW-DF2": 11.64, "RPBE": 9.65, "ωB97M-V": 12.07}, "agreement": "The 4 methods with dispersion agree on the sign, and span 1.09 eV, or 9% of r²SCAN+rVV10's value. RPBE, without dispersion, has the same sign as r²SCAN+rVV10."}, {"quantity": "energy to take up the last ligand from another reagent", "definition": "[the surface with 3 H on its Hf atom and 3 F fewer] + SiH₄ → [the surface with 4 H on its Hf atom and 4 F fewer] + SiH₃F", "eV": {"r²SCAN+rVV10": 0.75, "HSE06-D3(BJ)": 0.59, "rev-vdW-DF2": 0.62, "RPBE": 0.45, "ωB97M-V": 0.73}, "agreement": "The 4 methods with dispersion agree on the sign, and span 0.16 eV, or 21% of r²SCAN+rVV10's value. RPBE, without dispersion, has the same sign as r²SCAN+rVV10."}, {"quantity": "energy of the whole removal from this site by that reagent", "definition": "[the starting surface] + 4 SiH₄ → [the surface without its Hf atom and 4 F] + HfH₄ + 4 SiH₃F", "eV": {"r²SCAN+rVV10": 7.99, "HSE06-D3(BJ)": 7.54, "rev-vdW-DF2": 7.24, "RPBE": 5.75, "ωB97M-V": 7.65}, "agreement": "The 4 methods with dispersion agree on the sign, and span 0.75 eV, or 9% of r²SCAN+rVV10's value. RPBE, without dispersion, has the same sign as r²SCAN+rVV10."}], "notes": ["In the search for the surface with 3 H on its Hf atom and 3 F fewer, the learned potential met a form 2.08 eV below its own lowest, in which a ligand broke up or bonded to another atom than a metal's, and which DFT didn't calculate. That potential is unreliable where electrons pass to such a metal: it put a hydride on ZrF₄ 2.2 eV lower with its H moved to an F, which in r²SCAN+rVV10 is 2.7 eV higher.", "With 3 H, a form with a ligand on a neighbouring atom may lie lower.", "With 3 H, 2 H lie under the surface, and no way there was calculated. So that state's energy isn't that of binding on top.", "With 3 H, 1 of the surface's own F has gone to a new site, and that state's energy includes this, on which the methods can differ much.", "In the search for the surface with 4 H on its Hf atom and 4 F fewer, the learned potential met a form 1.77 eV below the given one, in which a ligand broke up or bonded to another atom than a metal's, and which DFT didn't calculate. That potential is unreliable where electrons pass to such a metal: it put a hydride on ZrF₄ 2.2 eV lower with its H moved to an F, which in r²SCAN+rVV10 is 2.7 eV higher.", "With 4 H, a form with a ligand on a neighbouring atom may lie lower.", "With 4 H, 2 H lie under the surface, and no way there was calculated. So that state's energy isn't that of binding on top.", "With 4 H, 1 of the surface's own F has gone to a new site, and that state's energy includes this, on which the methods can differ much."], "states": {"about": "All of these are r²SCAN+rVV10's, unless a key names another method. An atom's number is its place in the cell, and a bonded neighbour is any atom within about 1.3 times the sum of the covalent radii. A slab's gap and edges are those of the whole thin slab at its k-points, surface states and underside included, so they aren't the material's own. Where a molecule has no bound empty level, its LUMO is a state of its box. The dipole is the whole cell's, and is positive where its positive end is on top. Numbers differ from state to state. Positions are those of the reacting atom, its ligands and their bonded neighbours, or of the atoms around a vacancy, with the vacuum along +z.", "each": [{"state": "the starting surface", "formula": "Hf₂₁F₈₄", "bonded_neighbours_Å": {"Hf101": "F58 1.88, F29 1.88, F81 2.06, F43 2.08, F40 2.08, F64 2.14"}, "bonds_that_tie_it_to_the_surface_Å": {"Hf101": [2.06, 2.08, 2.08, 2.14]}, "bader_charges_e": {"Hf101": 2.89}, "gap_eV": {"r²SCAN+rVV10": 6.51, "HSE06-D3(BJ)": 8.09}, "band_edges_from_the_vacuum_eV": {"r²SCAN+rVV10": {"highest_filled": -10.42, "lowest_empty": -3.9}, "HSE06-D3(BJ)": {"highest_filled": -11.54, "lowest_empty": -3.45}}, "dipole_e_Å": 0.31, "positions_Å": "F29 11.54 6.23 16.30; F40 10.16 8.56 15.70; F43 10.86 7.35 13.63; F58 8.60 5.91 16.45; F64 8.46 6.97 13.86; F81 10.44 4.86 14.20; Hf101 9.96 6.53 15.32"}, {"state": "the surface with 3 H on its Hf atom and 3 F fewer", "formula": "Hf₂₁H₃F₈₁", "other_starts_relaxed_by_dft_lie_higher_by_eV": [0.09, 0.28, 0.36, 0.46, 0.55, 0.57], "bonded_neighbours_Å": {"Hf98": "H105 1.84, H104 1.93, H103 1.95, F35 1.90, F42 2.09, F78 2.16, F39 2.22"}, "bonds_that_tie_it_to_the_surface_Å": {"Hf98": [2.09, 2.16, 2.22]}, "ligands'_bonds_to_metal_atoms_Å": ["H: H103–Hf92 1.94, H103–Hf98 1.95", "H: H104–Hf92 2.04, H104–Hf98 1.93", "H: H105–Hf92 1.90, H105–Hf98 1.84"], "rise_from_its_starting_place_Å": -0.49, "bader_charges_e": {"Hf98": 2.61, "H103": -0.51, "H104": -0.51, "H105": -0.48, "sum over the ligands": -1.51}, "gap_eV": {"r²SCAN+rVV10": 4.37, "HSE06-D3(BJ)": 5.44}, "dipole_e_Å": 0.35}, {"state": "the surface with 4 H on its Hf atom and 4 F fewer", "formula": "Hf₂₁H₄F₈₀", "other_starts_relaxed_by_dft_lie_higher_by_eV": [0.22, 0.47, 0.5, 0.73], "bonded_neighbours_Å": {"Hf97": "H104 1.85, H103 1.93, H105 1.97, H102 1.97, F56 1.90, F78 2.12, F39 2.15"}, "bonds_that_tie_it_to_the_surface_Å": {"Hf97": [2.12, 2.15]}, "ligands'_bonds_to_metal_atoms_Å": ["H: H102–Hf91 1.95, H102–Hf97 1.97", "H: H103–Hf91 2.04, H103–Hf97 1.93", "H: H104–Hf91 1.90, H104–Hf97 1.85", "H: H105–Hf93 1.93, H105–Hf97 1.97"], "rise_from_its_starting_place_Å": -0.56, "bader_charges_e": {"Hf97": 2.53, "H102": -0.53, "H103": -0.51, "H104": -0.49, "H105": -0.56, "sum over the ligands": -2.08}, "gap_eV": {"r²SCAN+rVV10": 4.42, "HSE06-D3(BJ)": 5.5}, "band_edges_from_the_vacuum_eV": {"r²SCAN+rVV10": {"highest_filled": -8.31, "lowest_empty": -3.89}, "HSE06-D3(BJ)": {"highest_filled": -8.95, "lowest_empty": -3.45}}, "dipole_e_Å": 0.35, "positions_Å": "F39 10.31 8.45 15.54; F56 9.28 6.17 16.59; F78 10.50 4.89 14.16; Hf91 7.29 7.27 12.65; Hf93 12.59 7.68 12.67; Hf97 9.47 6.64 14.75; H102 8.86 8.04 13.51; H103 7.56 6.87 14.63; H104 8.65 6.05 13.20; H105 10.99 7.23 13.65"}, {"state": "H₂", "formula": "H₂", "bonded_neighbours_Å": {"H1": "H2 0.74"}, "bader_charges_e": {"H1": 0.0, "H2": 0.0}}, {"state": "HF", "formula": "HF", "bonded_neighbours_Å": {"H1": "F2 0.92"}, "bader_charges_e": {"H1": 0.72, "F2": -0.72}}, {"state": "the surface without its Hf atom and 4 F", "formula": "Hf₂₀F₈₀", "other_starts_relaxed_by_dft_lie_higher_by_eV": [0.06, 0.06, 0.12, 0.28], "bonded_neighbours_Å": {"F39": "Hf86 2.06, Hf93 2.19", "F60": "Hf91 1.89", "Hf86": "F40 1.87, F39 2.06, F75 2.07, F38 2.09, F29 2.10, F41 2.11, F4 2.19", "Hf85": "F17 2.03, F23 2.03, F69 2.04, F49 2.05, F10 2.07, F77 2.08, F63 2.14", "Hf91": "F60 1.89, F30 1.95, F72 2.06, F28 2.10, F66 2.12, F59 2.15, F26 2.18", "F54": "Hf88 1.89", "F77": "Hf85 2.08, Hf99 2.17", "Hf88": "F34 1.89, F54 1.89, F79 2.11, F19 2.13, F64 2.19, F72 2.19, F8 2.30"}, "gap_eV": {"r²SCAN+rVV10": 6.17, "HSE06-D3(BJ)": 7.77}, "dipole_e_Å": 0.2, "positions_Å": "F39 10.83 -3.71 14.05; F54 17.35 -6.09 15.37; F60 8.37 -4.95 13.74; F77 12.93 -8.37 13.70; Hf85 11.38 -7.84 12.42; Hf86 11.46 -1.85 14.67; Hf88 15.67 -5.58 14.66; Hf91 7.07 -4.49 12.45"}, {"state": "HfH₄", "formula": "HfH₄", "bonded_neighbours_Å": {"Hf1": "H2 1.82, H4 1.82, H3 1.82, H5 1.83"}, "bader_charges_e": {"Hf1": 2.21, "H2": -0.55, "H3": -0.55, "H4": -0.55, "H5": -0.55}, "homo_lumo_gap_eV": {"r²SCAN+rVV10": 4.67, "HSE06-D3(BJ)": 5.68}, "positions_Å": "Hf1 7.76 8.15 7.89; H2 7.14 9.23 6.56; H3 7.94 9.11 9.43; H4 9.38 7.47 7.40; H5 6.59 6.77 8.17"}, {"state": "HfF₄", "formula": "HfF₄", "bonded_neighbours_Å": {"Hf1": "F5 1.89, F2 1.89, F4 1.89, F3 1.89"}, "bader_charges_e": {"Hf1": 2.78, "F5": -0.69}}, {"state": "SiH₄", "formula": "SiH₄", "bonded_neighbours_Å": {"Si1": "H2 1.48, H4 1.48, H3 1.48, H5 1.48"}, "bader_charges_e": {"Si1": 2.77, "H5": -0.69}}, {"state": "SiH₃F", "formula": "SiH₃F", "bonded_neighbours_Å": {"Si1": "H3 1.48, H2 1.48, H4 1.48, F5 1.60"}, "bader_charges_e": {"Si1": 2.96, "H4": -0.7, "F5": -0.87}}]}, "notes_on_the_results": {"doubts": ["In the surface with 3 H on its Hf atom and 3 F fewer, 7 atoms that lay over 6 Å from the site have moved by over 0.9 Å, so its energy includes a wider rearrangement, and may depend on the cell.", "In the surface with 4 H on its Hf atom and 4 F fewer, 5 atoms that lay over 6 Å from the site have moved by over 0.9 Å, so its energy includes a wider rearrangement, and may depend on the cell."]}, "run_times": ["r²SCAN+rVV10 relaxation in our DFT code, with the learned potential PET-MAD choosing the steps, 23 runs (100 to 105 atoms): 50 to 237 s each on 16 vCPUs (AMD EPYC, AMD EPYC 9755, Intel Xeon).", "r²SCAN+rVV10 single point in our DFT code, with a search for lower electronic states, 23 runs (100 to 105 atoms): 89 to 973 s each on 16 vCPUs (AMD EPYC, AMD EPYC 9755, Intel Xeon, Intel Xeon 6975P-C).", "search for low forms with the learned potential PET-MAD and D3(BJ), 11 runs (100 to 105 atoms): 1,017 to 4,502 s each on 16 vCPUs (AMD EPYC, Intel Xeon).", "search for low forms with the learned potential PET-MAD and D3(BJ) (105 atoms): 1,984 s on 32 vCPUs (AMD EPYC).", "rev-vdW-DF2 single point in our DFT code, with a search for lower electronic states, 5 runs (100 to 105 atoms): 50 to 147 s each on 16 vCPUs (AMD EPYC, AMD EPYC 9755).", "RPBE single point in our DFT code, with a search for lower electronic states, 5 runs (100 to 105 atoms): 32 to 88 s each on 16 vCPUs (AMD EPYC, AMD EPYC 9755, Intel Xeon).", "HSE06-D3(BJ) single point in our DFT code, with a search for lower electronic states (105 atoms): 20 s on one H200.", "ωB97M-V single point in our DFT code, with a search for lower electronic states (105 atoms): 47 s on one H200.", "HSE06-D3(BJ) single point in our DFT code, with a search for lower electronic states, 2 runs (105 atoms): 18 to 21 s each on one H100.", "ωB97M-V single point in our DFT code, with a search for lower electronic states, 2 runs (105 atoms): 50 to 51 s each on one H100.", "search for a molecule's low forms with the learned potential OrbMol-v2, 6 runs (2 to 5 atoms): 13 to 18 s each on 8 vCPUs (AMD EPYC, Intel Xeon).", "r²SCAN+rVV10 relaxation of a molecule in our DFT code, with the learned potential OrbMol-v2 choosing the steps, 6 runs (2 to 5 atoms): 10 to 37 s each on 16 vCPUs (AMD EPYC).", "r²SCAN+rVV10 single point of a molecule in our DFT code, with a search for lower electronic states, 6 runs (2 to 5 atoms): 32 to 128 s each on 8 vCPUs (AMD EPYC).", "rev-vdW-DF2 single point of a molecule in our DFT code, with a search for lower electronic states, 6 runs (2 to 5 atoms): 16 to 40 s each on 8 vCPUs (AMD EPYC).", "RPBE single point of a molecule in our DFT code, with a search for lower electronic states, 6 runs (2 to 5 atoms): 8 to 22 s each on 8 vCPUs (AMD EPYC).", "HSE06-D3(BJ) single point of a molecule in our DFT code, with a search for lower electronic states, 5 runs (2 to 5 atoms): 19 to 55 s each on 8 vCPUs (AMD EPYC).", "ωB97M-V single point of a molecule in our DFT code, with a search for lower electronic states, 5 runs (2 to 5 atoms): 66 to 215 s each on 8 vCPUs (AMD EPYC).", "HSE06-D3(BJ) single point in our DFT code, with a search for lower electronic states, 2 runs (100 atoms): 699 to 877 s each on 16 vCPUs (Intel Xeon).", "ωB97M-V single point in our DFT code, with a search for lower electronic states, 2 runs (100 atoms): 3,264 to 3,282 s each on 16 vCPUs (Intel Xeon).", "HSE06-D3(BJ) single point of a molecule in our DFT code, with a search for lower electronic states (5 atoms): 11 s on one H200.", "ωB97M-V single point of a molecule in our DFT code, with a search for lower electronic states (5 atoms): 17 s on one H100."]}